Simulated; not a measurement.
{"formula": "Cs2CaFeI6", "space_group": "C2/m", "property": "magnetic ground state among collinear orders", "method": {"name": "r²SCAN+U+rVV10 (U = 2.5 eV on Fe)", "program": "dft", "known_error": "On oxides and halides with a U in our tests, it told rightly whether a magnet has a net moment or is an antiferromagnet in 158 of 184, missed measured ordered moments by 0.3 μB on average, and gave an order to 10 of 11 that really have none. Its competing phases and elements may have used any of our builds. Put on one zero, their energies agreed within 0.13 meV per atom in nine of ten, but about one magnetic run in fifty ended in another state."}, "notes": ["The moments are spins alone, and a site's is that within a sphere whose radius is about 0.4 of its atom's shortest bond.", "The values with spin–orbit coupling rest on a further run, with no atom moved and the spins started along c. All the others leave it out.", "In our tests on five chlorides and bromides, the gap in r²SCAN with a U was up to 1.5 eV too narrow.", "With spin–orbit coupling a gap in r²SCAN+U+rVV10 is usually too narrow, so it needn't be nearer the real one than the gap without.", "With a U, an order of the d orbitals can distort a crystal far more than it really does."], "caution": "Some of these results are doubtful; see the notes after them.", "structure": {"cell": {"a": 14.274, "b": 8.218, "c": 7.059, "beta": 92.01}, "sites": [["Cs", "4i", 0.3315, 0, 0.2508], ["Ca", "2a", 0, 0, 0], ["Fe", "2c", 0, 0, 0.5], ["I", "4i", 0.169, 0, 0.7457], ["I", "8j", 0.0836, 0.2511, 0.278]], "relaxed_in": "r²SCAN+U+rVV10 (U = 2.5 eV on Fe)", "starting_structure": "a calculated one from the Alexandria database"}, "values": {"magnetic_order": "antiferromagnetic", "kind_of_order_is_decided_in_this_method": true, "net_moment_μB_per_formula_unit": 0.0, "site_moments_μB": {"Fe": [3.67, -3.67]}, "with_spin_orbit": {"sizes_of_spin_moments_μB": {"Fe": 3.66}}, "without_it_on_the_same_k_points": {"sizes_of_spin_moments_μB": {"Fe": 3.67}}, "list_of_orders": [{"order": "the ground state's order (spins opposed in all of the Fe–Fe pairs at 7.06 Å, all at 8.22 Å and half at 8.24 Å)", "energy_meV_per_magnetic_atom": -2.6}, {"order": "spins opposed in none of the Fe–Fe pairs at 7.06 Å, all at 8.22 Å and half at 8.24 Å", "energy_meV_per_magnetic_atom": -2.4}, {"order": "spins opposed in all of the Fe–Fe pairs at 7.06 Å, none at 8.22 Å and all at 8.24 Å", "energy_meV_per_magnetic_atom": -2.3}, {"order": "spins opposed in none of the Fe–Fe pairs at 7.06 Å, none at 8.22 Å and all at 8.24 Å", "energy_meV_per_magnetic_atom": -2.0}, {"order": "parallel spins", "energy_meV_per_magnetic_atom": 0}]}, "ground_state": {"method": "r²SCAN+U+rVV10", "program": "dft", "energy_above_hull_meV_per_atom": 11}, "notes_on_the_results": {"notes": ["By their coarse meshes of k-points, the list's energies can be several meV off.", "The crystal's relaxation began in space group P-3m1 with 10 atoms in the primitive cell, and didn't keep that symmetry.", "Spins are opposed in all of the Fe–Fe pairs at 7.06 Å and in all at 8.22 Å. The spins form alternating (−1 1 1) layers, 5.1 Å apart. With its spins parallel, the net moment is 4.00 μB per formula unit, which counts the spin outside the spheres too.", "This is the lowest state found from seven collinear starts. The list's distances and energies, per Fe, are from rougher runs with fewer k-points, on the structure relaxed from parallel spins. With the full k-points, and relaxed only where that promised a gain, this state lies 2.6 meV per Fe below parallel spins. Relaxing this order promised next to no gain, so its structure is the one to which the parallel start relaxed. The list leaves out further states, from −0.3 up.", "The electrons with a U may settle in several states, and this is the lowest that a search found in this cell. The orbitals with a U have less symmetry than the starting structure, and the atoms were free to follow.", "The ground state's band edges weren't searched for again with spin–orbit coupling, so its gap with that may be too wide."]}}